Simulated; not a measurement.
{"formula": "Y2ZrNi9", "space_group": "R-3m", "property": "Bader charges", "method": {"name": "r²SCAN, with Bader's analysis of the density", "program": "our DFT code", "known_error": "In our tests on over 100 crystals, our DFT code's and VASP's mean charges of an element differed by 0.01 e in the median, and by about 0.3 e at most, in perchlorates, where our DFT code's match a calculation with all the electrons."}, "notes": ["Sites are numbered by element in the order of the structure's list, and are given only where an element's atoms differ by 0.05 e or more.", "A Bader charge is not an oxidation state: in a salt it's usually smaller, and in an alloy it also counts how the atoms share the space.", "Our own script averages the atoms' charges, and gives any maximum of the density on a bond between two like atoms of a non-metal or metalloid to those atoms.", "Electrons between the atoms, as in an electride, count as an atom's unless the density has a maximum there."], "caution": "The crystal's structure or ground state is in some doubt; see the notes after the results.", "structure": {"cell": {"a": 4.856, "c": 24.185}, "sites": [["Y", "6c", 0, 0, 0.1373], ["Zr", "3a", 0, 0, 0], ["Ni", "3b", 0, 0, 0.5], ["Ni", "6c", 0, 0, 0.3335], ["Ni", "18h", 0.1662, 0.8338, 0.2529]], "relaxed_in": "r²SCAN", "starting_structure": "a calculated one from the Alexandria database"}, "values": {"mean_charges_e": {"Y": 1.51, "Zr": 1.66, "Ni": -0.52}, "charges_of_unlike_sites_e": {"Ni1": -0.71, "Ni2": -0.38, "Ni3": -0.54}, "mean_basin_volumes_Å3": {"Y": 14.0, "Zr": 14.4, "Ni": 13.6}}, "ground_state": {"method": "r²SCAN", "program": "our DFT code", "energy_above_hull_meV_per_atom": 52, "magnetic_order": "ferromagnetic", "kind_of_order_is_decided_in_this_method": false}, "notes_on_the_results": {"notes": ["The remaining notes are on the crystal's structure and ground state.", "The magnetic order is undecided, since the lowest states are too close to rank with confidence. DFT often gives a metal weak moments that the real one lacks, so this one's may not be real."]}, "run_times": {"this_property": ["Our DFT code, r²SCAN single point with Bader charges (12 atoms, 578 k-points, spin-polarised): 84 s on 16 vCPUs (Intel Xeon)."]}}